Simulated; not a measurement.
{"film": "amorphous In–Zn oxide (In:Zn = 2:1)", "defect": "one added H", "method": "Plane-wave PAW DFT in VASP 6.6.1, with the potentials In_d, Ga_d_GW, Zn, O and H, at 450 eV, in a periodic amorphous cell of about 72 metal atoms, made self-consistent at the one k-point (¼, ¼, ¼). Each run begins with a rough one in PBEsol, which in a charged cell gives a BRMIX warning, as it starts from neutral atoms. Every run is a single point at a structure that r²SCAN relaxed in our DFT code, in a cell that a learned potential had quenched. A defect's structure is a minimum from a search about one site. It needn't be the lowest there, nor its charge the stable one. The cell has one defect for about 100 O, and a uniform background cancels any charge. Its O are matched to the perfect film's by the least movement, which also names any vacant site, and a distance from the defect is from the nearest of that site and its H. r²SCAN and LAK are meta-GGAs, and HSE06 is a screened hybrid. A shift is a core electron's binding energy, as XPS sees it, less its element's mean in the perfect cell. An initial-state shift has no hole, and is that of the depth of r²SCAN's 1s level, for the metals too. A shift with the hole comes from the cost in total energy of taking an electron from one atom's O 1s, In 3d, Ga 2p or Zn 2p shell and out of the cell, while the valence electrons relax, without spin, and the atoms and the other core electrons are held. That cost less the 1s level's depth is set against its mean over eight O, or two atoms of that metal, drawn at random from the perfect cell, and the difference is added to the initial-state shift. A defect's cell is aligned with the perfect one on the levels of the half of the atoms that lie furthest from the defect. The atoms described are any hydroxyl's O, the nearest metal to any H on metal and, where electrons are trapped, the nearby metal or pair of metals whose spheres gain most s electrons in r²SCAN. Beside an H, those must also match the metals that hold the electrons in our DFT code. If that leaves no O or no metal, the most changed one is added, which is that within 4 Å whose 1s level the defect moves most, up or down. In, Ga and Zn count as bonded to O within 2.65, 2.35 and 2.5 Å, and to H within 2.45, 2.2 and 2.25, and H to O within 1.3.", "film's_making": "The film is modelled by 8 cubic, periodic and stoichiometric cells of 168 atoms, with no surface and no hydrogen of their own. A learned potential cooled each from a melt, at 30 K/ps from 1,900 to 700 K, at no pressure. Most compositions were cooled more slowly, but those like this one then tend to crystallise. r²SCAN relaxed the cells to zero pressure, though a cube keeps a shear stress of about 1 GPa, and aged them: it put a vacancy (neutral, and +2) or a proton at each O, or a hydride beside each metal atom, relaxed, undid that and relaxed again, and kept any form that was over 0.04 eV lower with no O–O or metal–metal bond. A wider search can still find lower ones. A sputtered or ALD film isn't made so, and its structure may differ.", "known_errors": "An initial-state shift can have the wrong sign beside a defect: in our first 450 or so defects, r²SCAN's hole added 0.4 to 1.0 eV at a hydroxyl, and took 0.3 to 1.0 eV from a metal with trapped electrons, 0.2 ± 0.1 from a hydride's metal and 0.1 ± 0.2 from an O beside a vacancy. Beside a charged defect that was alone, with no free carriers, the shifts would be roughly 0.2 eV higher for each positive charge and lower for each negative one, which can be 100% of them, and that isn't added. The few drawn atoms leave the zero of the shifts with a hole unsure by about 0.04 eV, or 8% of a shift of 0.5 eV. In five defects' cells, a cutoff of 600 eV or four k-points moved r²SCAN's shifts by at most 0.01 eV, or 2% of their mean size. Between gases, such shifts were within about 5% of those of PySCF with all electrons, though each metal had only two or three gases. No larger cell was tried, and no second code has repeated a film.", "lab_check": "Against hydroxyls' measured O 1s shifts in eight crystalline hydroxides and oxyhydroxides, r²SCAN's were 14% (0.16 eV) off on average, mostly too small, which passes our bar of 25%. LAK's and HSE06's were 12% off. In amorphous InGaZnO₄, ZnGa₂O₄ and ZnAl₂O₄, seven separations of O 1s from a metal's line, less the same in that metal's own oxide, were 92% (0.23 eV) off in r²SCAN, which misses that bar, though the sources themselves scatter by 0.1 to 0.3 eV. The shifts of metal–metal bonds in GaSe and InSe had the right sign and were 33% too small, but are too few for a test. No shift at a vacancy or a hydride was checked.", "series": "XPS shifts: added H atoms in amorphous In–Zn oxide (In:Zn = 2:1)", "cell": {"name": "cell 5, site 96, from a search of the whole cell", "atoms_with_no_defect": "In48 Zn24 O96", "side_Å": 12.98, "film's_density_g/cm³": 6.48}, "charge": "−1", "hydrogen_is": "a hydroxyl", "atoms_within_4_Å_of_the_defect_or_described_below,_by_their_numbers_in_this_cell,_xyz_in_Å": "H 168: 0.00 0.00 0.00; O 100: 0.22 -0.36 0.89; O 82: -0.64 1.10 -1.26; O 96: -1.61 -1.71 -0.64; Zn 58: -1.24 2.13 0.26; In 24: -1.84 -0.95 1.50; In 33: 1.59 1.09 1.74; Zn 49: 1.12 1.42 -2.00; O 163: 2.02 2.01 -0.15; In 32: -1.92 -0.24 -2.16; In 43: 0.32 -2.90 -0.11; O 161: -2.56 1.04 1.27; O 90: -0.05 2.59 1.93; O 106: 1.55 -2.25 -1.75; O 111: -0.81 -2.88 1.72; O 74: 3.34 0.04 1.25; O 108: 1.87 -2.83 1.42; O 120: 1.34 -0.21 3.50; In 39: 0.73 -2.19 3.02; Zn 70: 2.80 -0.81 -2.56; In 2: 3.78 0.83 -0.76", "about_this_form": ["Unlike most, this form came from a search of the whole cell, and its H lies within 3.5 Å of the site.", "In r²SCAN this form's highest filled level lies over the conduction edge or within 0.3 eV of it, so in a larger cell the band may take its electrons.", "Its H is bonded as at charge +1, and metals nearby trap the two further electrons. Except in Ga-rich films with no In, such forms nearly always lie over their site's form at +1 in HSE06, even with the Fermi level at the conduction edge.", "The film doesn't go back once this defect is undone, so its changes include a lasting rearrangement."], "atoms": [{"line": "O 1s of atom 100", "is": "a hydroxyl's O", "neighbours_(and_how_many_O_each_metal_has)": "In at 2.17 Å (6 O), In at 2.23 Å (6 O); H at 0.986 Å", "from_the_defect_Å": 0.99, "in_the_perfect_film": "In at 2.07 Å (5 O), In at 2.19 Å (6 O), In at 2.29 Å (6 O), In at 2.40 Å (6 O)", "moved_from_there_Å": 0.45, "initial-state_shift_in_r²SCAN_eV": 0.4, "of_which_the_change_from_the_perfect_film_eV": 0.98, "shift_with_the_hole_eV": {"r²SCAN": 1.17, "LAK": 1.33, "HSE06": 1.16}}, {"line": "In 3d of atom 2", "is": "a metal with a share of the trapped electrons", "neighbours": "O at 2.19, 2.20, 2.21 and 2.21 Å; nearest metal Zn at 2.62 Å", "from_the_defect_Å": 3.95, "in_the_perfect_film": "O at 2.05, 2.14, 2.15, 2.22, 2.23 and 2.52 Å; nearest metal In at 3.06 Å", "moved_from_there_Å": 0.69, "s_electrons_gained_in_r²SCAN": 0.13, "initial-state_shift_in_r²SCAN_eV": 0.12, "of_which_the_change_from_the_perfect_film_eV": 0.1, "shift_with_the_hole_eV": {"r²SCAN": -0.44, "LAK": -0.51, "HSE06": -0.57}}, {"line": "Zn 2p of atom 70", "is": "a metal with a share of the trapped electrons", "neighbours": "O at 1.96, 1.98 and 2.07 Å; nearest metal In at 2.62 Å", "from_the_defect_Å": 3.88, "in_the_perfect_film": "O at 1.89, 1.92, 1.97 and 2.01 Å; nearest metal Zn at 3.00 Å", "moved_from_there_Å": 0.3, "s_electrons_gained_in_r²SCAN": 0.06, "initial-state_shift_in_r²SCAN_eV": 0.65, "of_which_the_change_from_the_perfect_film_eV": 0.87, "shift_with_the_hole_eV": {"r²SCAN": -0.16, "LAK": -0.28, "HSE06": -0.24}}], "other_atoms_within_4_Å": {"columns": "the atom (and its neighbours), its distance from the defect in Å, its initial-state shift in r²SCAN, and the change in that from the perfect film, in eV", "rows": ["O 82 (InZn2) 1.79 0.12 0.40", "O 96 (In4) 2.43 -0.41 0.09", "Zn 58 (4 O) 2.47 0.24 0.31", "In 24 (6 O) 2.56 -0.07 0.31", "In 33 (6 O, was 5 O) 2.60 -0.26 -0.29", "Zn 49 (4 O) 2.69 0.06 0.26", "O 163 (In3Zn) 2.85 0.05 -0.16", "In 32 (5 O) 2.90 0.23 0.21", "In 43 (5 O, was 6 O) 2.92 0.34 0.14", "O 161 (In2Zn2, was InZn2) 3.04 -0.03 0.34", "O 90 (In2Zn2, was In3Zn) 3.22 0.18 0.17", "O 106 (In3Zn) 3.24 0.25 -0.12", "O 111 (In4) 3.45 0.19 0.46", "O 74 (In3Zn) 3.57 -0.12 -0.11", "O 108 (In2Zn, was In3Zn) 3.68 -0.28 -0.11", "O 120 (In3Zn) 3.75 0.57 0.20", "In 39 (5 O, was 6 O) 3.80 0.20 0.29"]}, "initial-state_shifts_in_r²SCAN_of_the_cell's_95_O_other_than_a_hydroxyl's": {"mean_change_from_the_perfect_film_of_the_10_within_4_Å_eV": 0.11, "greatest_eV": {"here": 0.68, "at_the_same_sites_in_the_perfect_film": 0.73}, "number_over_+0.8_eV": {"here": 0, "at_the_same_sites_in_the_perfect_film": 0}}, "rough_addition_to_the_shifts_beside_the_defect_if_it_were_alone,_with_no_background_or_free_carriers,_as_a_point_charge_in_the_film's_calculated_static_permittivity_eV": -0.19, "mean_seconds_for_one_hole_on_16_vCPUs,_with_the_last_two_starting_from_r²SCAN's_orbitals": {"the start in PBEsol": 224, "r²SCAN": 468, "LAK": 533, "HSE06": 1992}, "run_times": ["r²SCAN ground state, with core levels and field gradients, in VASP, 2 runs (168 to 169 atoms): 701 to 785 s each on 16 vCPUs (AMD EPYC, Intel Xeon).", "single points with a core hole in r²SCAN, then LAK, then HSE06, in VASP, 3 runs (169 atoms): 3,005 to 3,356 s each on 16 vCPUs (AMD EPYC, Intel Xeon).", "LAK ground state, with core levels and field gradients, in VASP (169 atoms): 670 s on 16 vCPUs (Intel Xeon).", "HSE06 ground state, with core levels and field gradients, in VASP (169 atoms): 2,081 s on 16 vCPUs (Intel Xeon)."]}